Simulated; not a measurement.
{"formula": "LaPtSn", "space_group": "Pnma", "property": "orbital make-up of the electronic states", "method": {"name": "r²SCAN, with Löwdin's projections of the states", "program": "our DFT code", "known_error": "In our tests on 61 crystals, our DFT code and VASP agreed within 0.05 eV on a centre and 1 point on a share nine times in ten, but another choice of orbitals often changes a share by 10 to 60% of itself, and typically moves a centre by 0.1 eV, or by 0.3 for an early metal's d and 0.7 for a metal's p."}, "notes": ["Our DFT code projects the states on free atoms' orbitals, made orthogonal by Löwdin's method, and our own script averages over energy, so counts and shares are approximate.", "A shell's centre is the mean energy of the middle 80% of its filled states, over all its element's atoms, and its marks are the means around their 10% and 90% points. Its count includes its share of the bonds, so a formally empty shell has one too.", "Energies are from the Fermi level, and states are counted down to −12 eV, or −17 for La 5d, Sn 5s and Sn 5p. A shell may have gaps between its marks, so its centre is a mean and needn't be a level. Weight in a distant band can pull a mark far out, and the centre too.", "Densities of states are of both spins, and are converged to about 5%, except beside narrow peaks and in dips. Those at the Fermi level are averaged over about 0.1 eV, so beside a steep edge they take in its tail.", "The rest of the states lies in shells that aren't named, such as most elements' outer s, or in no orbital, as between the atoms. Most metals' empty p shells aren't projected on, so their neighbours' counts and shares take in part of that weight.", "The d shell of La is wide enough to take in part of the neighbours' states, so its weight in the filled states and at the Fermi level can be too high.", "The f shell of La is empty in the free atom, so its count is mixed in from other states, and its weight in the filled states and at the Fermi level depends much on the projection.", "These states are calculated without spin–orbit coupling, which would split Pt 5d and Sn 5p.", "The remaining notes are on the crystal's structure and ground state.", "A real form can lie above another if it is made at high pressure or temperature. DFT can also misrank two forms, as r²SCAN puts rutile above anatase, and hcp Co above bcc."], "values": {"filled_shells": {"La 5d": {"electrons_per_atom": 2.1, "centre_eV": -2.49, "lower_mark_eV": -6.6, "upper_mark_eV": -0.3}, "La 4f": {"electrons_per_atom": 0.2, "centre_eV": -1.84, "lower_mark_eV": -4.4, "upper_mark_eV": -0.2}, "Pt 5d": {"electrons_per_atom": 9.0, "centre_eV": -3.28, "lower_mark_eV": -4.3, "upper_mark_eV": -2.0}, "Sn 5s": {"electrons_per_atom": 1.4, "centre_eV": -7.59, "lower_mark_eV": -8.8, "upper_mark_eV": -2.7}, "Sn 5p": {"electrons_per_atom": 2.8, "centre_eV": -2.64, "lower_mark_eV": -4.9, "upper_mark_eV": -0.4}}, "states_at_the_fermi_level_per_eV_per_atom": 0.67, "mean_states_per_eV_per_atom_in_ranges_from_the_fermi_level": {"−1.5 to 0 eV": 0.66, "−0.3 to 0 eV": 0.74, "0 to 0.3 eV": 0.53, "0 to 1.5 eV": 0.55}, "shares_at_the_fermi_level_percent": {"La 5d": 36, "Sn 5p": 33, "Pt 5d": 15, "La 4f": 5, "Sn 5s": 2, "the rest": 9}, "states_at_the_fermi_level_per_eV_per_atom_of_its_element": {"La 5d": 0.72, "La 4f": 0.11, "Pt 5d": 0.3, "Sn 5s": 0.039, "Sn 5p": 0.67}}, "structure": {"cell": {"a": 7.624, "b": 4.694, "c": 8.106}, "sites": [["La", "4c", 0.0154, 0.25, 0.1954], ["Pt", "4c", 0.2921, 0.25, 0.9092], ["Sn", "4c", 0.1749, 0.25, 0.5835]], "relaxed_in": "r²SCAN", "starting_structure": "a calculated one from the Materials Project"}, "ground_state": {"method": "r²SCAN", "program": "our DFT code", "energy_above_hull_meV_per_atom": 14, "magnetic_order": "none"}, "notes_on_the_results": {"notes": ["Within 1.5 eV of the Fermi level the density of states, per eV and atom and averaged over about 0.1 eV, is highest (1.11) at +1.10 eV. Within 1.5 eV of the Fermi level it is lowest (0.23) at +0.70 eV.", "The remaining notes are on the crystal's structure and ground state.", "The crystal lies 14 meV per atom above another structure of this formula, one from the Materials Project in space group P-62m."]}, "run_times": {"this_property": ["Our DFT code, r²SCAN single point with density of states (12 atoms, 200 k-points, 1,008-point k-mesh for the density of states): 29 s on 16 vCPUs (AMD EPYC)."]}}